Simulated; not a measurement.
{"formula": "MgGa2SnAs4", "space_group": "I-42m", "property": "electronic permittivity and Born charges", "method": {"name": "HSE06 perturbation theory, with the ions held, on the structure from r²SCAN+rVV10", "program": "dft", "known_error": "In our tests of HSE06 on 19 crystals without moments, the electronic permittivity was typically 2% from the measured one, and at worst 35% too low."}, "notes": ["Those differ slightly, which adds to the error of any difference between the runs, and can by itself fail a check.", "The structure's stability wasn't tested in HSE06.", "The values leave out spin–orbit coupling.", "The remaining notes are on the crystal's structure and ground state.", "With spin–orbit coupling a gap in r²SCAN+rVV10 is usually too narrow, so it needn't be nearer the real one than the gap without."], "caution": "Some of these results are doubtful; see the notes after them.", "values": {"electronic_permittivity": null, "refractive_index": null, "principal_refractive_indices": null, "birefringence": null, "reflectance_below_the_gap": null, "electronic_polarisability_Å3_per_formula_unit": null, "electronic_permittivity_tensor": null, "born_charges_e": null}, "structure": {"cell": {"a": 5.819, "c": 11.735}, "sites": [["Mg", "2a", 0, 0, 0], ["Ga", "4d", 0, 0.5, 0.25], ["Sn", "2b", 0, 0, 0.5], ["As", "8i", 0.2471, 0.2471, 0.1333]], "relaxed_in": "r²SCAN+rVV10", "starting_structure": "a calculated one from the Alexandria database"}, "ground_state": {"method": "r²SCAN+rVV10", "program": "dft", "energy_above_hull_meV_per_atom": 24, "magnetic_order": "none"}, "notes_on_the_results": {"notes": ["The numbers that follow are only as calculated, and are too unsure to count as results. The response to a field didn't converge with the k-points of our usual mesh, and no finer one was run.", "Electronic permittivity ε∞, with the ions held: 9.51 in the plane of a and b and 9.81 along c, with a mean of 9.61. Well below the gap and above the vibrations, the mean gives a refractive index of 3.100, and the birefringence is 0.049, with the higher index for a field along c.", "Born charges in e, as means over directions: Mg +1.76, Ga +2.35 (principal values +2.00, +2.52 and +2.52), Sn +2.28 (principal values +2.03, +2.03 and +2.77), As −2.18 (principal values −2.53, −2.27 and −1.75).", "Where the gap without exact exchange is narrow or closed, as it is here, HSE06's electronic permittivity can be far off.", "The remaining notes are on the crystal's structure and ground state.", "At its size, the gap in r²SCAN+rVV10 is typically 20 to 40% too narrow, by our tests, and can be under half the real one."]}, "run_times": {"this_property": ["HSE06 single point (8 atoms, 36 k-points): 12 s on 16 vCPUs (AMD EPYC).", "HSE06 DFPT permittivity and Born charges with their ground state (8 atoms, 36 k-points): 11 min on 16 vCPUs (AMD EPYC).", "r²SCAN DFPT permittivity and Born charges with their ground state (8 atoms, 36 k-points): 2.1 min on 4 vCPUs (AMD EPYC).", "r²SCAN DFPT permittivity and Born charges with their ground state (8 atoms, 147 k-points, further k-points of its own for the field's response): 46 s on 16 vCPUs (AMD EPYC).", "Together these used 3.2 vCPU-hours."]}}